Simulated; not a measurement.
{"formula": "C12H16O6", "space_group": "P-1", "property": "band gap", "method": {"name": "HSE06, without phonons or spin–orbit coupling, but for the values that name the coupling", "program": "dft", "known_error": "In our tests on crystals of molecules or rare-gas atoms, HSE06's gap was 2 to 4.6 eV narrower than our G₀W₀'s and 3.8 narrower than one measured band gap, though 0.3 above one edge of absorption."}, "notes": ["Coordinates of k are in the reciprocal axes of the conventional cell."], "structure": {"cell": {"a": 6.75, "b": 9.322, "c": 10.108, "alpha": 103.07, "beta": 90.14, "gamma": 106.05}, "sites": [["C", "2i", -0.0019, 0.4434, 0.2949], ["C", "2i", 0.1976, 0.279, 0.9953], ["C", "2i", 0.2054, 0.019, 0.5982], ["C", "2i", 0.2747, 0.6664, 0.3027], ["C", "2i", 0.3622, 0.2634, 0.899], ["C", "2i", 0.3816, 0.3534, 0.7907], ["C", "2i", 0.3841, 0.1035, 0.8304], ["C", "2i", 0.4122, 0.0998, 0.6791], ["C", "2i", 0.4278, 0.2954, 0.5384], ["C", "2i", 0.4212, 0.8483, 0.0772], ["C", "2i", 0.485, 0.247, 0.3056], ["C", "2i", 0.49, 0.2728, 0.6756], ["H", "2i", 0.0142, 0.6679, 0.6839], ["H", "2i", 0.0677, 0.5702, 0.8075], ["H", "2i", 0.0781, 0.49, 0.6304], ["H", "2i", 0.0469, 0.2371, 0.9389], ["H", "2i", 0.0886, 0.0767, 0.6349], ["H", "2i", 0.1513, 0.9001, 0.6067], ["H", "2i", 0.1962, 0.2119, 0.0711], ["H", "2i", 0.2171, 0.0155, 0.49], ["H", "2i", 0.2216, 0.3994, 0.0468], ["H", "2i", 0.2262, 0.3433, 0.7513], ["H", "2i", 0.2688, 0.0034, 0.8485], ["H", "2i", 0.3388, 0.159, 0.2707], ["H", "2i", 0.3935, 0.7797, 0.7571], ["H", "2i", 0.4597, 0.475, 0.8301], ["H", "2i", 0.4692, 0.3594, 0.3035], ["H", "2i", 0.4716, 0.9571, 0.3597], ["O", "2i", 0.1575, 0.7397, 0.2879], ["O", "2i", 0.2169, 0.518, 0.3046], ["O", "2i", 0.287, 0.345, 0.5165], ["O", "2i", 0.2931, 0.9051, 0.0482], ["O", "2i", 0.4306, 0.7027, 0.0231], ["O", "2i", 0.4551, 0.7549, 0.5578]], "relaxed_in": "r²SCAN+rVV10", "starting_structure": "a measured one from the Crystallography Open Database"}, "values": {"band_gap_eV": 6.64, "gap_type": "direct", "valence_top_at": "zone-boundary point k = (0.5, −0.5, 0.5)", "conduction_bottom_at": "zone-boundary point k = (0.5, −0.5, 0.5)", "least_direct_gap_eV": 6.64, "band_gap_with_spin_orbit_eV": 6.65}, "ground_state": {"method": "r²SCAN+rVV10", "program": "dft", "energy_above_hull_meV_per_atom": 197, "band_gap_eV": 5.27, "magnetic_order": "none"}, "notes_on_the_results": {"notes": ["The conduction bands are as low at a point near k = (0.51, −0.36, 0.22), to within 0.01 eV.", "The gap with spin–orbit coupling is HSE06's, plus the 0.01 eV that the coupling adds to the gap in r²SCAN on this structure.", "The remaining notes are on the crystal's structure and ground state.", "Its volume ends 6% smaller than in the measured structure from which it began. The calculation leaves out thermal and zero-point expansion.", "Another structure of this formula, a measured one (COD 2015669) in space group P2_1/c, made of separate C₆H₈O₃ molecules, lies 47 meV per atom below the crystal."]}, "run_times": {"this_property": ["HSE06 single point with band energies (68 atoms, 12 k-points, bands at 8 k-points): 39 s on 16 vCPUs (Intel Xeon).", "r²SCAN single point, 2 runs (68 atoms): 5 s (16 k-points) and 22 s (72 k-points) on 16 vCPUs.", "r²SCAN single point with band energies, 2 runs (68 atoms, 16 k-points): 30 s (bands at 77 k-points) and 47 s (bands at 52 k-points) on 16 vCPUs (Intel Xeon).", "r²SCAN+SOC single point with band energies (68 atoms, 16 k-points, with a search for the band edges over many further k-points): 29 s on 16 vCPUs (Intel Xeon).", "Together these used 46 vCPU-minutes.", "Of these, the runs added for a study of the band edges with spin–orbit coupling (methods run: r²SCAN, r²SCAN+SOC) used 35 vCPU-minutes.", "A calculation may also rest on runs that weren't added for it."]}}